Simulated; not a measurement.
{"formula": "Cs3Hg2Br5Cl2", "space_group": "I4/mmm", "property": "band gap", "method": {"name": "HSE06, without phonons or spin–orbit coupling, but for the values that name the coupling", "program": "dft", "known_error": "In our tests on 27 semiconductors to which it gave under 1 eV, HSE06 missed the measured gap by 0.2 eV on average."}, "notes": ["The change that spin–orbit coupling makes to the gap is from HSE06 made self-consistent with it.", "Coordinates of k are in the reciprocal axes of the conventional cell."], "structure": {"cell": {"a": 5.552, "c": 27.816}, "sites": [["Cs", "2a", 0, 0, 0], ["Cs", "4e", 0, 0, 0.1823], ["Hg", "4e", 0, 0, 0.3982], ["Br", "2b", 0, 0, 0.5], ["Br", "8g", 0, 0.5, 0.0954], ["Cl", "4e", 0, 0, 0.3045]], "relaxed_in": "r²SCAN+rVV10", "starting_structure": "a calculated one from the Alexandria database"}, "values": {"band_gap_eV": 0.69, "gap_type": "indirect", "valence_top_at": "zone-boundary point k = (0.5, 0.5, 0.5)", "conduction_bottom_at": "Γ", "least_direct_gap_eV": 1.82, "least_direct_gap_at": "Γ", "band_gap_with_spin_orbit_eV": 0.64, "least_direct_gap_with_spin_orbit_eV": 1.63}, "ground_state": {"method": "r²SCAN+rVV10", "program": "dft", "energy_above_hull_meV_per_atom": 28, "band_gap_eV": 0.22, "band_gap_with_spin_orbit_eV": 0.17, "magnetic_order": "none"}, "run_times": {"this_property": ["HSE06 single point with band energies, 2 runs (12 atoms): 11 s (9 k-points, bands at 1 k-point) and 28 s (49 k-points, bands at 5 k-points) on 16 vCPUs (Intel Xeon).", "HSE06+SOC single point with band energies (12 atoms, 9 k-points, bands at 1 k-point): 67 s on 16 vCPUs (Intel Xeon).", "Together these used 28 vCPU-minutes."]}}